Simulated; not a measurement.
{"formula": "Cd12Ge17B8O58", "space_group": "P-4", "property": "the band gap in LAK, TASK, mTASK or HLE17, semilocal stand-ins for a hybrid", "method": {"name": "a meta-GGA made for gaps, starting from the crystal as relaxed in r²SCAN", "program": "VASP 6.6.1", "settings": {"functional": "mTASK"}, "run_in": "mTASK", "in_general": "Each meta-GGA is self-consistent on the ground state's structure and magnetic order, without spin–orbit coupling. Against measured gaps, our mean signed errors for s–p semiconductors and for insulators over 4.5 eV were: TASK +0.1 and −0.5 eV, mTASK +0.4 and +0.5, LAK −0.2 and −2.4, HLE17 −0.3 and −1.7, and r²SCAN −0.6 and −2.5. All were low for oxides with empty d shells, and TASK averaged −0.7 in oxides and fluorides. VASP gives the levels, and our own scripts find the band edges. Any check in GPAW calls Libxc through a wrapper of our own for LAK and HLE17, and makes some of its PAW files afresh."}, "structure": {"cell": {"a": 14.967, "c": 4.707}, "sites": [["Cd", "4h", 0.0108, 0.3244, 0.4862], ["Cd", "4h", 0.1067, 0.8536, 0.4889], ["Cd", "4h", 0.2459, 0.6387, 0.4981], ["Ge", "1a", 0, 0, 0], ["Ge", "4h", 0.1042, 0.514, 0.9999], ["Ge", "4h", 0.1916, 0.2832, 0.0001], ["Ge", "4h", 0.2166, 0.4228, 0.4982], ["Ge", "4h", 0.3553, 0.463, 0.9926], ["B", "4h", 0.0272, 0.185, 0.9605], ["B", "4h", 0.1185, 0.708, 0.9735], ["O", "2g", 0, 0.5, 0.1769], ["O", "4h", 0.0219, 0.0952, 0.7983], ["O", "4h", 0.0343, 0.1784, 0.2562], ["O", "4h", 0.0506, 0.7666, 0.848], ["O", "4h", 0.1019, 0.6183, 0.8302], ["O", "4h", 0.1066, 0.2278, 0.8145], ["O", "4h", 0.1128, 0.433, 0.731], ["O", "4h", 0.1216, 0.7068, 0.273], ["O", "4h", 0.1429, 0.3493, 0.2668], ["O", "4h", 0.1859, 0.52, 0.2682], ["O", "4h", 0.2053, 0.7382, 0.835], ["O", "4h", 0.2568, 0.3291, 0.7271], ["O", "4h", 0.2813, 0.5033, 0.7277], ["O", "4h", 0.3127, 0.3943, 0.2622], ["O", "4h", 0.3993, 0.5585, 0.1639]], "relaxed_in": "r²SCAN", "starting_structure": "a measured one from the Crystallography Open Database"}, "values": {"band_gap_in_mTASK_in_eV": 3.84, "excess_of_the_least_direct_gap_over_the_band_gap_in_mTASK_in_eV": 0.21}, "notes_on_the_results": {"notes": ["Band gap in mTASK, by VASP, on the structure that r²SCAN gave: 3.84 eV, indirect, from Z to Γ. The least direct gap is 4.05 eV, at Γ.", "Band gap in r²SCAN itself, by our DFT code in the ground state: 2.70 eV, indirect, from R to Γ."]}, "run_times": {"this_calculation": ["VASP, mTASK ground state and band-edge search (95 atoms, 12 k-points): 3.9 h on 60 vCPUs (Intel Xeon)."]}}